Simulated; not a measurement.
{"formula": "Rb3Ho2YS6", "space_group": "C2/m", "property": "orbital make-up of the electronic states", "method": {"name": "r²SCAN+rVV10, with Löwdin's projections of the states", "program": "our DFT code", "known_error": "In our tests on 61 crystals, our DFT code and VASP agreed within 0.05 eV on a centre and 1 point on a share nine times in ten, but another choice of orbitals often changes a share by 10 to 60% of itself, and typically moves a centre by 0.1 eV, or by 0.3 for an early metal's d and 0.7 for a metal's p."}, "notes": ["Our DFT code projects the states on free atoms' orbitals, made orthogonal by Löwdin's method, and our own script averages over energy, so counts and shares are approximate.", "A shell's centre is the mean energy of the middle 80% of its filled states, over all its element's atoms, and its marks are the means around their 10% and 90% points. Its count includes its share of the bonds, so a formally empty shell has one too.", "Energies are from the valence-band top, and states are counted down to −17 eV. A shell may have gaps between its marks, so its centre is a mean and needn't be a level. Weight in a distant band can pull a mark far out, and the centre too.", "The shares of the highest filled and the lowest empty state are means over any states that are degenerate with them. Those within 0.3 eV can differ, since a flatter band nearby can outweigh that state.", "The rest of the states lies in shells that aren't named, such as most elements' outer s, or in no orbital, as between the atoms. Most metals' empty p shells aren't projected on, so their neighbours' counts and shares take in part of that weight.", "The d shells of Ho and Y are wide enough to take in part of the neighbours' states, so their weight in the filled states can be too high.", "These states are calculated without spin–orbit coupling, which would split Rb 4p.", "The remaining notes are on the crystal's structure and ground state.", "Ho is calculated as trivalent, with its 4f electrons held in the core, so their moment and levels are left out. Its PAW file is pslibrary's, regenerated with an added f projector that was set by agreement with VASP.", "The gap in r²SCAN+rVV10 is usually too narrow, but the 4f levels that are left out, above all Pr's and Tb's, can really lie inside a wide gap, and make the real one narrower still."], "values": {"filled_shells": {"Rb 4p": {"electrons_per_atom": 6.0, "centre_eV": -10.15, "lower_mark_eV": -10.8, "upper_mark_eV": -9.9}, "Ho 5d": {"electrons_per_atom": 1.8, "centre_eV": null, "lower_mark_eV": null, "upper_mark_eV": -1.1}, "Y 4d": {"electrons_per_atom": 1.7, "centre_eV": null, "lower_mark_eV": null, "upper_mark_eV": -1.1}, "S 3p": {"electrons_per_atom": 4.9, "centre_eV": -1.44, "lower_mark_eV": -2.5, "upper_mark_eV": -0.5}}, "shares_within_0.3_eV_of_the_valence_band_top_percent": {"S 3p": 95, "Ho 5d": 1, "Y 4d": 1, "the rest": 2}, "shares_within_0.3_eV_of_the_conduction_band_bottom_percent": {"Ho 5d": 45, "Y 4d": 25, "S 3p": 7, "the rest": 23}, "shares_of_the_highest_filled_state_percent": {"S 3p": 99, "the rest": 1}, "shares_of_the_lowest_empty_state_percent": {"Ho 5d": 45, "Y 4d": 25, "S 3p": 6, "the rest": 24}}, "structure": {"cell": {"a": 6.974, "b": 12.08, "c": 7.954, "beta": 107}, "sites": [["Rb", "2a", 0, 0, 0], ["Rb", "4g", 0, 0.3336, 0], ["Ho", "4h", 0, 0.1667, 0.5], ["Y", "2d", 0, 0.5, 0.5], ["S", "4i", 0.2294, 0, 0.6932], ["S", "8j", 0.2319, 0.3325, 0.6933]], "relaxed_in": "r²SCAN+rVV10", "starting_structure": "a calculated one from the Alexandria database"}, "ground_state": {"method": "r²SCAN+rVV10", "program": "our DFT code", "energy_above_hull_meV_per_atom": 0, "magnetic_order_without_4f_moments": "none"}, "notes_on_the_results": {"notes": ["Part of Ho 5d lies far down, among the s bands, which pull its lower mark down to −11.2 eV, and can pull its centre too, which comes out at −2.93 eV, so neither is given as a value.", "Part of Y 4d lies far down, among the s bands, which pull its lower mark down to −11.2 eV, and can pull its centre too, which comes out at −2.80 eV, so neither is given as a value.", "The highest energy at which Rb 4p holds most of the states is −9.61 eV, and the next band begins 6.40 eV above that."]}, "run_times": {"this_property": ["Our DFT code, r²SCAN+rVV10 single point with density of states (12 atoms, 100 k-points, 800-point k-mesh for the density of states): 69 s on 16 vCPUs (Intel Xeon)."]}}